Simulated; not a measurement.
{"formula": "Pd9AgSb2", "space_group": "P4/mmm", "property": "plasma frequency and Fermi velocity", "method": {"name": "r²SCAN", "program": "The DFT code and BoltzTraP2 26.3.1", "known_error": "In our tests on 28 metals, its plasma frequencies missed the measured ones by 13% in the median and were mostly too high, most of all in the magnets Fe and FeSn, at 1.7 and 2.6 times the measured."}, "notes": ["BoltzTraP2 interpolated the bands from 693 irreducible k-points. The sums over the Fermi surface are at 300 K, without spin–orbit coupling. The plasma frequency is Drude's, unscreened. All electrons are taken to have one mean free path λ, which isn't calculated. Correlations that make electrons heavier are left out."], "structure": {"cell": {"a": 4.007, "c": 11.938}, "sites": [["Pd", "1a", 0, 0, 0], ["Pd", "2e", 0, 0.5, 0.5], ["Pd", "2g", 0, 0, 0.3367], ["Pd", "4i", 0, 0.5, 0.1668], ["Ag", "1c", 0.5, 0.5, 0], ["Sb", "2h", 0.5, 0.5, 0.3235]], "relaxed_in": "r²SCAN", "starting_structure": "a calculated one from the Alexandria database"}, "values": {"plasma_frequency_eV": 2.85, "rms_fermi_velocity_1e5_m_per_s": 3.12, "resistivity_times_mean_free_path_1e-16_ohm_m2": 22.1, "lowest_plasma_frequency_eV": 2.58, "highest_plasma_frequency_eV": 2.97, "resistivity_times_mean_free_path_along_best_axis_1e-16_ohm_m2": 21.5, "resistivity_times_mean_free_path_along_worst_axis_1e-16_ohm_m2": 23.5}, "ground_state": {"method": "r²SCAN", "program": "dft", "energy_above_hull_meV_per_atom": 27, "magnetic_order": "none"}, "notes_on_the_results": {"notes": ["The plasma frequency is 2.97 eV in the ab plane and 2.58 along c, with a root mean square of 2.85. On their own k-mesh, these sums have 0.51 states per eV and atom at the Fermi level.", "The resistivity times λ is 21.5 × 10⁻¹⁶ Ω m² in the ab plane and 23.5 along c, with a harmonic mean of 22.1."]}, "run_times": {"this_property": ["r²SCAN single point with band energies (12 atoms, 256 k-points, bands at 50 k-points): 20 s on 4 vCPUs (AMD EPYC).", "r²SCAN single point with band energies, 6 runs (12 atoms, 256 k-points): from 14 s (bands at 115 k-points) to 40 s (bands at 320 k-points) on 16 vCPUs (AMD EPYC), summing to 2.3 min.", "BoltzTraP2, band interpolation and Boltzmann transport, 4 runs (12 atoms, 10 bands): from 4 s (50 irreducible k-points) to 7 s (693 irreducible k-points) on 4 vCPUs (AMD EPYC), summing to 21 s.", "Together these used 40 vCPU-minutes."]}}